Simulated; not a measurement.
{"series": "Guests put into the same voids of amorphous Ti₄₂C₁₇N₄₁, in which only the guest changes", "guest": "P", "host": "amorphous Ti₄₂C₁₇N₄₁", "what": "One extra P atom, put in turn into each cell's roomiest void and the roomiest that lies 4.5 Å or more from that, and the lowest way that was found out of the place in which it comes to rest. That can be the site of a host atom, which it has pushed away. These are single hops, often uphill or with neighbours moving too, and not a path across the film.", "method": "Plane-wave PAW DFT in our DFT code, in neutral cells at the host's own lattice, with a Gaussian smearing of 0.1 eV and no vibrational terms. r²SCAN relaxed the atoms to about 0.025 eV/Å, and ran climbing-image elastic bands to 0.06, at the one k-point (¼, ¼, ¼) and without the program's default test that a top has only one unstable direction. Its energies are single points with a search for lower electronic states, on a shifted 2×2×2 mesh, with a smooth cutoff centred on 510 eV, and are extrapolated to no smearing. PBEsol and RPBE have the same structures, scaled to the host's volume in that functional, with no relaxation or search of their own, so a very low barrier can come out negative. They start from r²SCAN's state, or for a foreign guest from V to Ni afresh, with a moment on it.", "search": "The learned potential PET-MAD-S 1.6 let the guest fall, up to six times, to any lower state that it found within 2 Å or behind a barrier under 0.3 eV. It then pulled it in up to 16 directions until it rested in a well 2 Å or more away, and relaxed up to six of those paths. r²SCAN ran up to four of the lowest. From r²SCAN's start, another learned potential then made bands to up to 32 points around the guest, and r²SCAN ran up to three of the lowest. Where r²SCAN met a lower start, both searches proposed again from there, for up to six rounds in all. r²SCAN's lowest band from the last start that moves the guest 1.8 Å or more is given, with any that ends in a well preferred. In 1 of the voids a like guest's result pointed to a much lower path or site, so its path, or its whole structure with this guest in its place, was tried too, with more rounds from any lower start. ", "definitions": "The solution energy is the cell's with the guest, less the host's and that of an atom of the guest's element. Where the host relaxed to a lower state once the guest was taken out, that state is the reference (host_settled_by_eV). The barrier is the path's top over its start, and the top over the element is the sum of those two. Any settling of the glass along the path counts in its top and end. An element's reference is its crystal, relaxed in each functional: black P, which swells by over 30% in RPBE. A rate is (kT/h) exp(−barrier/kT), with that prefactor assumed, for a guest that is already at the start. It ignores the hop back, and so is no rate of diffusion. Neighbours lie within 0.45 Å of the sum of the two covalent radii. Charges and volumes are Bader's, and are null where the program warned of unstable basins at or beside the guest, and for Be, whose charges proved erratic. Moments are Hirshfeld's, and in a host that is otherwise no magnet a small one on the cell alone may be an artefact. atoms_near lists those within 3.6 Å of the guest, by their x, y and z from it in Å. band is at the one k-point, and gives each image's distance of the guest from its start in Å, and its energy in eV. Of the other bands, an unfinished one was usually stopped as too high, so its top is no saddle, and one to no well ends under 0.05 eV below its top. band's_warnings are the program's own codes. estimated_change_at_a_relaxed_volume_eV comes from the pressures and the bulk modulus, and isn't included in any value.", "lab_check": "This missed its check. It rests on three loose measurements of Cu's activation energy, with a mark of 25% on average. The last probably includes the energy of solution, and our mean top over the element is 58% under it. We found no value that we could use for amorphous Ta–N, Ta–Si–N, Ti–Si–N, W–N or a carbide. In 32 scored cases in metallic glasses the same barrier was on average 53% off, and too low in all. So these single hops' barriers and rates shouldn't be taken for those of long-range diffusion. No solution energy was checked.", "known_errors": "Sites differ, so in nitrides and carbides a case's mean solution energy has a standard error of about 0.24 eV (34% of its typical size), and its mean barrier one of 0.23 eV (18%). In other hosts those are 0.16 eV (26%) and 0.18 eV (16%). A missed path leaves a barrier too high, and a missed site leaves a solution energy too high and usually its barrier too low. A settling of the glass that no run exposed counts as binding, and leaves a solution energy too low. The later rounds of the search lowered the first round's top by over 0.1 eV in 161 of 791 voids. In 5% of hops the motion across the top is chiefly the host's, so the barrier of the guest's own step may differ. In 15 cases, a search twice as hard from another seed moved 90 solution energies by a mean of 0.24 eV (31% of their mean size): 22 down and 14 up by over 0.1 eV, and at worst by 2.0. It moved 88 barriers by a mean of 0.29 eV (22% of their mean size): 22 down and 24 up by over 0.1 eV, and at worst by 2.5. It moved those 15 cases' mean barriers by a mean of 0.16 eV (12% of their mean size). Going from the one k-point to the mesh moved 1309 barriers of voids and vacancies by a mean of 0.05 eV (5% of their mean size), and a 3×3×3 mesh then moved 16 voids' barriers by a mean of 0.02 eV (1% of their mean size). VASP's r²SCAN, on the same structures, differed from 23 barriers by a mean of 0.005 eV (0.5% of their mean size). The test of a top's order left 13 voids' barriers unchanged, 12 of them in metallic glasses. Three more, in trial cells of nitrides, gave no comparison, as the repeat found a lower start. No larger cell was tried.", "the_host": {"cells": "3 periodic cells with no surface, chosen from four or five for a low energy and no strong Bragg peak, though so small a cell can be partly ordered or demixed. Learned potentials quenched them from the melt (NEP89, under 1 GPa, at about 100 K/ps; PET-MAD-S 1.6 at about 800 K/ps), with springs to keep hot anions from pairing. The learned PET-MAD-S 1.6 annealed each briefly and kept whichever of 380 or more local disturbances, swaps of unlike atoms among them, lowered it, and r²SCAN relaxed it to about zero stress. Such a glass can still settle further, and a deposited film can be more porous, less pure or crystalline.", "atoms_in_a_cell": {"C": 20, "N": 50, "Ti": 50}, "in_r²SCAN_without_spin": {"density_g_cm3": 4.28, "one_cell's_rough_bulk_modulus_GPa": 150, "states_at_the_Fermi_level_per_eV_and_atom": 0.25, "mean_Bader_charges_e": {"C": -0.75, "N": -1.59, "Ti": 1.89}}}, "over_the_voids": {"solution_energy_eV": {"count": 6, "mean": {"r²SCAN": 0.42, "PBEsol": 0.06, "RPBE": 0.73}, "r²SCAN's_range": [-0.04, 0.95], "r²SCAN's_standard_error": 0.14, "methods'_agreement_beyond_0.05_eV": {"on_each_member's_sign": {"agree": 3, "disagree": 1, "too_close_to_tell": 2}, "on_each_pair's_order": {"agree": 10, "disagree": 2, "too_close_to_tell": 3}}}, "barrier_eV": {"count": 6, "mean": {"r²SCAN": 1.26, "PBEsol": 1.11, "RPBE": 1.09}, "r²SCAN's_range": [0.73, 1.62], "r²SCAN's_standard_error": 0.13, "methods'_agreement_beyond_0.05_eV": {"on_each_member's_sign": {"agree": 6, "disagree": 0}, "on_each_pair's_order": {"agree": 11, "disagree": 1, "too_close_to_tell": 3}}}, "top_over_the_element_eV": {"count": 6, "mean": {"r²SCAN": 1.68, "PBEsol": 1.17, "RPBE": 1.82}, "r²SCAN's_range": [1.34, 2.33], "r²SCAN's_standard_error": 0.15, "methods'_agreement_beyond_0.05_eV": {"on_each_member's_sign": {"agree": 6, "disagree": 0}, "on_each_pair's_order": {"agree": 12, "disagree": 1, "too_close_to_tell": 2}}}}, "voids": [{"cell": 1, "solution_energy_eV": {"r²SCAN": 0.34, "PBEsol": 0.13, "RPBE": 0.7}, "barrier_eV": {"r²SCAN": 1.04, "PBEsol": 0.79, "RPBE": 0.95}, "top_over_the_element_eV": {"r²SCAN": 1.38, "PBEsol": 0.92, "RPBE": 1.65}, "end_over_start_eV": {"r²SCAN": 0.83, "PBEsol": 0.48, "RPBE": 0.61}, "log10_of_the_hop's_rate_per_s": {"100 °C": {"r²SCAN": -1.2, "PBEsol": 2.2, "RPBE": 0.0, "spread": 3.4}, "400 °C": {"r²SCAN": 5.4, "PBEsol": 7.2, "RPBE": 6.0, "spread": 1.8}}, "in_r²SCAN": {"start's_distance_from_the_void_Å": 1.5, "at_the_start": {"neighbours": {"C": {"count": 1, "shortest_Å": 1.81, "mean_Å": 1.81}, "N": {"count": 1, "shortest_Å": 1.7, "mean_Å": 1.7}, "Ti": {"count": 3, "shortest_Å": 2.48, "mean_Å": 2.61}}, "charge_e": 0.83, "volume_Å³": 15.8, "moment_μB": 0.0, "cell's_moment_μB": 0.5}, "host_atoms_displaced_over_1_Å_at_the_start": {"C": 1, "N": 1}, "rise_in_the_cell's_pressure_on_insertion_GPa": 0.97, "estimated_change_at_a_relaxed_volume_eV": {"solution_energy": -0.02, "barrier": 0.01}, "at_the_top": {"neighbours": {"N": {"count": 1, "shortest_Å": 1.78, "mean_Å": 1.78}, "Ti": {"count": 3, "shortest_Å": 2.53, "mean_Å": 2.69}}, "charge_e": 0.2, "volume_Å³": 17.6, "moment_μB": 0.0, "atoms_near": "N -0.52 -0.57 -1.61; N 0.94 -1.62 1.29; Ti 2.23 -1.21 -0.05; Ti 1.59 1.97 0.20; C -1.32 0.39 -2.17; N 1.29 1.26 2.09; N -2.69 -0.10 1.12; C 0.13 1.17 2.69; Ti -0.70 2.56 -1.41; Ti -1.52 -0.32 2.72; N 3.11 0.56 0.59; C 1.44 2.18 -1.90; Ti -0.47 -3.08 1.22; N -0.18 3.35 0.60; Ti 1.30 -0.59 3.15; N -2.65 2.14 -0.68; Ti -2.16 2.57 1.05; Ti -3.53 0.28 -0.61"}, "moving_most_across_the_top": "N, 2.3 Å from the guest", "at_the_end": {"neighbours": {"N": {"count": 1, "shortest_Å": 1.79, "mean_Å": 1.79}, "Ti": {"count": 4, "shortest_Å": 2.5, "mean_Å": 2.6}}, "charge_e": -0.14, "volume_Å³": 20.1, "moment_μB": 0.0}, "jump_Å": 2.6, "neighbours_left_behind": 4, "other_atoms_that_moved_over_1_Å": ["N 1.3"], "band": [[0.0, 0.0], [0.5, 0.62], [1.2, 0.72], [1.7, 0.12], [1.8, 0.23], [1.8, 0.47], [1.7, 0.57], [1.8, 1.08], [1.6, 0.4], [2.1, 0.99], [2.6, 0.87]], "band's_warnings": ["neb_end_point"], "other_bands'_tops_eV": ["1.13", "1.31", "1.31", "0.95 (to no well)", "1.38 (unfinished)"], "moved_with_spin": false, "rise_in_the_cell's_pressure_from_start_to_top_GPa": -0.24}}, {"cell": 1, "doubts": ["Some of these results are doubtful; see the notes after them."], "solution_energy_eV": {"r²SCAN": 0.61, "PBEsol": 0.02, "RPBE": 0.8}, "barrier_eV": {"r²SCAN": 0.73, "PBEsol": 0.83, "RPBE": 0.63}, "top_over_the_element_eV": {"r²SCAN": 1.34, "PBEsol": 0.85, "RPBE": 1.43}, "end_over_start_eV": {"r²SCAN": 0.69, "PBEsol": 0.87, "RPBE": 0.55}, "log10_of_the_hop's_rate_per_s": {"100 °C": {"r²SCAN": 3.0, "PBEsol": 1.7, "RPBE": 4.4, "spread": 2.7}, "400 °C": {"r²SCAN": 7.7, "PBEsol": 6.9, "RPBE": 8.5, "spread": 1.6}}, "in_r²SCAN": {"start's_distance_from_the_void_Å": 1.0, "at_the_start": {"neighbours": {"C": {"count": 1, "shortest_Å": 1.81, "mean_Å": 1.81}, "N": {"count": 1, "shortest_Å": 1.68, "mean_Å": 1.68}, "Ti": {"count": 4, "shortest_Å": 2.49, "mean_Å": 2.65}}, "charge_e": 0.87, "volume_Å³": 14.4, "moment_μB": 0.0}, "host_atoms_displaced_over_1_Å_at_the_start": {}, "rise_in_the_cell's_pressure_on_insertion_GPa": 0.56, "estimated_change_at_a_relaxed_volume_eV": {"solution_energy": -0.01, "barrier": -0.04}, "at_the_top": {"neighbours": {"C": {"count": 1, "shortest_Å": 2.08, "mean_Å": 2.08}, "N": {"count": 1, "shortest_Å": 1.73, "mean_Å": 1.73}, "Ti": {"count": 5, "shortest_Å": 2.42, "mean_Å": 2.69}}, "charge_e": 0.4, "volume_Å³": 15.6, "moment_μB": 0.0, "atoms_near": "N 0.27 1.60 0.62; C -0.99 0.70 -1.69; Ti 1.58 1.57 -0.94; N -0.38 -2.39 0.07; Ti -1.32 1.16 1.86; Ti -1.36 -1.48 -1.76; Ti 1.42 -2.14 -0.99; N -0.33 1.81 -2.10; N -2.12 -0.60 1.81; Ti 1.81 1.41 2.02; N 2.98 1.05 0.41; N -3.03 -0.88 -0.69; C 2.31 -2.20 0.95; Ti -1.30 -2.32 2.00; N 0.37 0.83 3.22; Ti -3.04 0.97 -1.17; C 0.46 -1.64 -2.95; N -2.78 1.92 0.56; Ti 0.57 0.53 -3.36; C 1.96 -1.81 2.22"}, "moving_most_across_the_top": "the guest", "at_the_end": {"neighbours": {"C": {"count": 1, "shortest_Å": 1.85, "mean_Å": 1.85}, "N": {"count": 1, "shortest_Å": 1.73, "mean_Å": 1.73}, "Ti": {"count": 5, "shortest_Å": 2.32, "mean_Å": 2.68}}, "charge_e": 0.65, "volume_Å³": 14.1, "moment_μB": 0.0}, "jump_Å": 2.07, "neighbours_left_behind": 5, "other_atoms_that_moved_over_1_Å": [], "band": [[0.0, 0.0], [0.0, 0.06], [0.1, 0.34], [0.1, 0.28], [0.2, 0.22], [0.4, 0.16], [0.9, 0.39], [1.1, 0.29], [1.8, 0.78], [2.0, 0.69], [2.1, 0.73]], "band's_warnings": ["neb_end_point"], "other_bands'_tops_eV": ["0.97", "1.00", "1.36 (unfinished)"], "moved_with_spin": false, "rise_in_the_cell's_pressure_from_start_to_top_GPa": 0.77}, "notes_on_the_results": {"doubts": ["The end lies under 0.05 eV below the top, on the band or in the single points, so the guest may fall straight back."]}}, {"cell": 2, "solution_energy_eV": {"r²SCAN": 0.13, "PBEsol": 0.0, "RPBE": 0.43}, "barrier_eV": {"r²SCAN": 1.39, "PBEsol": 1.04, "RPBE": 1.15}, "top_over_the_element_eV": {"r²SCAN": 1.53, "PBEsol": 1.04, "RPBE": 1.58}, "end_over_start_eV": {"r²SCAN": 1.16, "PBEsol": 0.77, "RPBE": 0.97}, "log10_of_the_hop's_rate_per_s": {"100 °C": {"r²SCAN": -5.9, "PBEsol": -1.2, "RPBE": -2.6, "spread": 4.7}, "400 °C": {"r²SCAN": 2.7, "PBEsol": 5.4, "RPBE": 4.6, "spread": 2.7}}, "in_r²SCAN": {"start's_distance_from_the_void_Å": 0.9, "at_the_start": {"neighbours": {"N": {"count": 1, "shortest_Å": 1.79, "mean_Å": 1.79}, "Ti": {"count": 5, "shortest_Å": 2.36, "mean_Å": 2.77}}, "charge_e": -0.17, "volume_Å³": 20.4, "moment_μB": 0.0, "atoms_near": "N -1.40 -0.40 1.04; Ti 1.40 -1.78 -0.68; Ti 0.17 0.11 -2.64; N 1.96 -0.10 -1.80; C -2.58 0.27 0.59; Ti -2.17 1.63 -0.96; Ti -0.33 -1.72 2.31; Ti -1.51 1.11 2.41; N 1.18 -2.60 1.28; N -0.06 2.46 1.98; N -1.54 0.92 -2.60; N -0.79 3.10 -0.72; N 2.19 2.51 -0.26; Ti 2.46 -1.20 2.05; Ti 1.60 1.52 2.62; Ti 3.40 0.63 -0.28; N 3.10 0.65 1.69"}, "host_atoms_displaced_over_1_Å_at_the_start": {}, "rise_in_the_cell's_pressure_on_insertion_GPa": 1.15, "estimated_change_at_a_relaxed_volume_eV": {"solution_energy": -0.04, "barrier": -0.01}, "at_the_top": {"neighbours": {"N": {"count": 1, "shortest_Å": 1.66, "mean_Å": 1.66}, "Ti": {"count": 6, "shortest_Å": 2.33, "mean_Å": 2.72}}, "charge_e": 0.33, "volume_Å³": 15.4, "moment_μB": 0.0, "atoms_near": "N -1.56 0.00 -0.57; Ti 2.31 -0.11 0.30; N -0.55 1.13 2.10; Ti -1.92 -1.65 0.52; Ti 1.11 1.64 -1.69; N 0.27 -0.01 -2.62; N 1.94 -1.83 -0.48; Ti 0.83 -2.30 1.35; N -0.78 -1.45 2.31; Ti 0.45 -2.16 -1.89; C -1.65 1.85 1.65; N -0.52 2.56 -1.52; Ti -1.61 0.93 -2.51; N 2.05 -0.85 2.26; N -0.61 -3.15 -0.26; N 2.82 1.59 -0.69; Ti -3.21 0.98 0.09; Ti 0.55 -0.06 3.34; Ti -1.30 3.27 0.10"}, "moving_most_across_the_top": "the guest", "at_the_end": {"neighbours": {"N": {"count": 2, "shortest_Å": 1.66, "mean_Å": 1.73}, "Ti": {"count": 5, "shortest_Å": 2.48, "mean_Å": 2.59}}, "charge_e": 0.86, "volume_Å³": 13.6, "moment_μB": 0.0}, "jump_Å": 2.72, "neighbours_left_behind": 4, "other_atoms_that_moved_over_1_Å": [], "band": [[0.0, 0.0], [0.3, 0.18], [0.9, 1.08], [1.5, 0.58], [1.7, 0.64], [2.1, 1.42], [2.6, 1.14], [2.7, 1.14], [2.7, 1.19], [2.7, 1.22]], "band's_warnings": ["neb_end_point"], "other_bands'_tops_eV": ["1.65", "1.70", "1.71 (unfinished)", "1.95 (unfinished)", "2.58 (unfinished)"], "moved_with_spin": false, "rise_in_the_cell's_pressure_from_start_to_top_GPa": 0.08}}, {"cell": 2, "solution_energy_eV": {"r²SCAN": 0.53, "PBEsol": 0.11, "RPBE": 0.86}, "barrier_eV": {"PBEsol": 1.34, "RPBE": 1.13}, "top_over_the_element_eV": {"r²SCAN": 1.92, "PBEsol": 1.45, "RPBE": 1.98}, "end_over_start_eV": {"RPBE": 0.66}, "log10_of_the_hop's_rate_per_s": {"100 °C": {"r²SCAN": -5.8, "PBEsol": -5.2, "RPBE": -2.3, "spread": 3.5}, "400 °C": {"r²SCAN": 2.8, "PBEsol": 3.1, "RPBE": 4.7, "spread": 1.9}}, "in_r²SCAN": {"start's_distance_from_the_void_Å": 1.3, "at_the_start": {"neighbours": {"N": {"count": 2, "shortest_Å": 1.7, "mean_Å": 1.71}, "Ti": {"count": 1, "shortest_Å": 2.48, "mean_Å": 2.48}}, "charge_e": 1.14, "volume_Å³": 16.6, "moment_μB": 0.0, "cell's_moment_μB": 0.5, "atoms_near": "N 1.39 0.19 -0.95; N -1.34 0.22 -1.05; Ti 1.44 2.01 0.22; C -2.43 0.86 -0.36; N 1.57 1.00 2.05; Ti 2.82 -0.47 1.25; N -1.60 -0.98 2.50; C -2.21 2.26 -0.28; Ti 1.08 1.17 -2.75; N -0.06 2.52 -1.95; Ti -1.28 -1.35 -2.60; Ti -2.46 -1.88 0.90; Ti 2.20 -1.51 -1.95; N -2.28 -2.20 -1.08; Ti 0.59 -0.12 3.37; N -3.42 0.07 0.22; Ti -1.87 1.59 -2.43; N 0.27 -2.53 -2.36; N 1.70 -1.75 2.49"}, "host_atoms_displaced_over_1_Å_at_the_start": {}, "rise_in_the_cell's_pressure_on_insertion_GPa": 0.25, "estimated_change_at_a_relaxed_volume_eV": {"solution_energy": 0.0, "barrier": -0.01}, "at_the_top": {"neighbours": {"Ti": {"count": 5, "shortest_Å": 2.49, "mean_Å": 2.59}}, "charge_e": -0.75, "volume_Å³": 19.6, "moment_μB": 0.0}, "moving_most_across_the_top": "C, 2.3 Å from the guest", "at_the_end": {"neighbours": {"C": {"count": 1, "shortest_Å": 1.85, "mean_Å": 1.85}, "Ti": {"count": 5, "shortest_Å": 2.48, "mean_Å": 2.65}}, "charge_e": -0.12, "volume_Å³": 17.9, "moment_μB": 0.0, "cell's_moment_μB": 0.5}, "jump_Å": 2.0, "neighbours_left_behind": 3, "other_atoms_that_moved_over_1_Å": [], "band": [[0.0, 0.0], [0.7, 0.51], [1.3, 1.0], [1.8, 1.15], [1.8, 1.11], [1.9, 1.36], [2.0, 1.02]], "other_bands'_tops_eV": ["1.53", "1.54", "1.71 (unfinished)", "1.72 (unfinished)", "4.05 (unfinished)"], "moved_with_spin": false, "rise_in_the_cell's_pressure_from_start_to_top_GPa": 0.44}}, {"cell": 3, "solution_energy_eV": {"r²SCAN": -0.04, "PBEsol": -0.41, "RPBE": 0.47}, "barrier_eV": {"r²SCAN": 1.62, "PBEsol": 1.42, "RPBE": 1.45}, "top_over_the_element_eV": {"r²SCAN": 1.58, "PBEsol": 1.02, "RPBE": 1.92}, "end_over_start_eV": {"r²SCAN": 1.12, "PBEsol": 0.65, "RPBE": 0.75}, "log10_of_the_hop's_rate_per_s": {"100 °C": {"r²SCAN": -9.0, "PBEsol": -6.3, "RPBE": -6.6, "spread": 2.7}, "400 °C": {"r²SCAN": 1.0, "PBEsol": 2.5, "RPBE": 2.3, "spread": 1.5}}, "host_settled_by_eV": {"r²SCAN": 0.07}, "in_r²SCAN": {"start's_distance_from_the_void_Å": 1.5, "at_the_start": {"neighbours": {"C": {"count": 1, "shortest_Å": 1.91, "mean_Å": 1.91}, "Ti": {"count": 4, "shortest_Å": 2.56, "mean_Å": 2.61}}, "charge_e": -0.67, "volume_Å³": 23.2, "moment_μB": 0.0, "atoms_near": "C 1.73 -0.74 -0.32; Ti -0.32 2.54 -0.08; Ti -0.03 -2.19 -1.39; Ti 2.13 0.34 1.51; Ti -0.56 0.87 -2.46; N 1.91 -1.17 -1.64; N -1.88 2.04 -1.23; N -1.75 -2.59 -0.45; N -1.57 2.14 1.76; N 0.77 2.41 -1.94; N 1.53 -1.10 2.81; Ti -2.12 0.16 2.71; Ti 1.89 -2.57 1.36; N 1.14 -3.32 -0.40"}, "host_atoms_displaced_over_1_Å_at_the_start": {"N": 2, "Ti": 1}, "rise_in_the_cell's_pressure_on_insertion_GPa": -0.85, "estimated_change_at_a_relaxed_volume_eV": {"solution_energy": 0.04, "barrier": -0.01}, "at_the_top": {"neighbours": {"N": {"count": 1, "shortest_Å": 1.77, "mean_Å": 1.77}, "Ti": {"count": 3, "shortest_Å": 2.37, "mean_Å": 2.5}}, "charge_e": -0.17, "volume_Å³": 20.7, "moment_μB": 0.0, "cell's_moment_μB": 0.5, "atoms_near": "N -0.17 -1.76 -0.06; Ti -2.28 -0.42 0.49; Ti 1.03 1.39 -1.88; Ti 1.54 -1.57 -1.34; C 2.91 0.38 0.03; N -0.79 -1.06 2.67; N 2.74 0.19 -1.28; N -0.58 2.89 -0.95; N -0.42 0.45 -3.04; N -2.39 1.10 1.67; Ti -1.69 -0.94 -2.49; Ti -0.04 -2.96 1.45; Ti -0.94 0.99 3.03; Ti -1.86 2.71 0.56; N -3.12 -0.37 -1.22; N 0.04 -2.04 -2.76"}, "moving_most_across_the_top": "the guest", "at_the_end": {"neighbours": {"N": {"count": 2, "shortest_Å": 1.7, "mean_Å": 1.74}, "Ti": {"count": 4, "shortest_Å": 2.55, "mean_Å": 2.82}}, "charge_e": 1.09, "volume_Å³": 16.3, "moment_μB": 0.0}, "jump_Å": 2.43, "neighbours_left_behind": 5, "other_atoms_that_moved_over_1_Å": ["N 1.5", "Ti 1.5", "C 1.1"], "band": [[0.0, 0.0], [0.2, 0.16], [0.3, 0.15], [0.3, 0.25], [0.7, 0.88], [1.2, 1.24], [1.5, 1.6], [2.0, 1.26], [2.1, 1.01], [2.3, 1.2], [2.4, 1.05]], "band's_warnings": ["neb_end_point"], "other_bands'_tops_eV": ["2.46", "2.81 (unfinished)", "2.97 (unfinished)", "3.00 (unfinished)"], "proposed_paths_that_gave_no_band": 1, "moved_with_spin": false, "rise_in_the_cell's_pressure_from_start_to_top_GPa": 0.4}}, {"cell": 3, "solution_energy_eV": {"r²SCAN": 0.95, "PBEsol": 0.5, "RPBE": 1.13}, "barrier_eV": {"r²SCAN": 1.39, "PBEsol": 1.25, "RPBE": 1.24}, "top_over_the_element_eV": {"r²SCAN": 2.33, "PBEsol": 1.75, "RPBE": 2.36}, "end_over_start_eV": {"r²SCAN": 1.1, "PBEsol": 0.94, "RPBE": 0.98}, "log10_of_the_hop's_rate_per_s": {"100 °C": {"r²SCAN": -5.8, "PBEsol": -4.0, "RPBE": -3.8, "spread": 2.0}, "400 °C": {"r²SCAN": 2.8, "PBEsol": 3.8, "RPBE": 3.9, "spread": 1.1}}, "in_r²SCAN": {"start's_distance_from_the_void_Å": 0.3, "at_the_start": {"neighbours": {"N": {"count": 1, "shortest_Å": 1.79, "mean_Å": 1.79}, "Ti": {"count": 6, "shortest_Å": 2.47, "mean_Å": 2.7}}, "charge_e": -0.23, "volume_Å³": 17.1, "moment_μB": 0.0, "atoms_near": "N -1.14 -1.37 -0.03; N 1.65 1.75 -0.41; Ti -0.97 -0.68 -2.17; C -2.08 -1.26 0.95; Ti -2.17 1.48 0.32; Ti 2.25 0.50 1.39; Ti 2.21 0.18 -1.52; N -2.12 -0.16 1.76; Ti 0.36 2.66 0.87; Ti -0.42 0.14 2.86; N 2.76 -1.02 0.12; N 0.63 0.38 -2.87; N 0.87 1.54 2.52; N -0.98 2.81 -0.88; N 1.40 -0.99 2.64; Ti 1.80 -2.41 1.33; Ti 0.40 2.43 -2.18; C -2.96 0.54 -1.56; N 1.08 -3.24 -0.43; Ti -0.93 -3.36 0.33"}, "host_atoms_displaced_over_1_Å_at_the_start": {}, "rise_in_the_cell's_pressure_on_insertion_GPa": 0.4, "estimated_change_at_a_relaxed_volume_eV": {"solution_energy": 0.0, "barrier": -0.01}, "at_the_top": {"neighbours": {"N": {"count": 1, "shortest_Å": 1.71, "mean_Å": 1.71}, "Ti": {"count": 5, "shortest_Å": 2.35, "mean_Å": 2.67}}, "charge_e": 0.46, "volume_Å³": 16.3, "moment_μB": 0.0, "atoms_near": "N 0.84 0.91 -1.18; N -0.29 -1.96 -1.15; Ti -2.23 -0.74 -0.17; N -1.31 -1.15 1.60; Ti 2.31 0.59 0.36; Ti 1.24 -1.14 -2.13; Ti 0.36 2.82 -0.35; N 1.59 2.01 1.50; Ti -0.83 0.97 -2.70; N -2.24 -0.25 -2.28; N 2.93 -1.09 -0.95; N 1.05 -2.87 1.33; N -1.05 3.06 1.00; N 2.69 -0.64 1.98; C -3.22 1.09 0.17; C -2.02 -0.87 2.70; N -0.99 2.79 -1.84"}, "moving_most_across_the_top": "the guest", "at_the_end": {"neighbours": {"N": {"count": 2, "shortest_Å": 1.73, "mean_Å": 1.75}, "Ti": {"count": 5, "shortest_Å": 2.38, "mean_Å": 2.69}}, "charge_e": 1.0, "volume_Å³": 14.2, "moment_μB": 0.0, "cell's_moment_μB": 0.4}, "jump_Å": 2.09, "neighbours_left_behind": 5, "other_atoms_that_moved_over_1_Å": ["Ti 1.3"], "band": [[0.0, 0.0], [0.1, 0.25], [0.2, 0.66], [0.3, 0.63], [0.6, 0.7], [1.0, 0.92], [1.4, 1.26], [1.8, 1.17], [1.9, 1.38], [2.1, 1.1]], "other_bands'_tops_eV": ["2.10", "1.32 (to no well)", "1.87 (unfinished)", "2.28 (unfinished)", "2.47 (unfinished)"], "moved_with_spin": false, "rise_in_the_cell's_pressure_from_start_to_top_GPa": 0.38}}], "run_times": ["a search for paths on the learned potential PET-MAD-S 1.6 (121 atoms): 4,345 s on 16 vCPUs (AMD EPYC).", "r²SCAN relaxations and elastic bands in our DFT code, for a guest in a void, 15 runs (121 atoms): 35 to 125 s each on one H100.", "searches for saddles and their ends with a learned potential, and not DFT, 7 runs (121 atoms): 34 to 192 s each on one shared H100.", "searches for lower electronic states, and single points in r²SCAN, PBEsol and RPBE, in our DFT code, 7 runs (120 to 121 atoms): 28 to 169 s each on one H100.", "a search for paths on the learned potential PET-MAD-S 1.6 (121 atoms): 1,771 s on 4 vCPUs (Intel Xeon).", "r²SCAN relaxation of an element's crystal in our DFT code (4 atoms): 27 s on 8 vCPUs (AMD EPYC).", "PBEsol relaxation of an element's crystal in our DFT code (4 atoms): 21 s on 8 vCPUs (AMD EPYC).", "RPBE relaxation of an element's crystal in our DFT code (4 atoms): 36 s on 8 vCPUs (AMD EPYC).", "searches for lower electronic states, and single points in r²SCAN, PBEsol and RPBE, in our DFT code, 3 runs (120 atoms): 31 to 37 s each on one H200."]}